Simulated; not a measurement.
{"material": "amorphous SiO₂/largely crystalline HfO₂ with an oxide layer of 75% Mo and 25% Ti", "family": "dipole layers between amorphous silica and largely crystalline hafnia", "design": {"dopant": "Mo", "codopant": "Ti", "share": 25}, "added_cations_1e14_per_cm2": {"Mo": 5.44, "Ti": 1.81}, "method": "Learned potentials made this structure. NEP89 quenched the two films, and PET-MAD relaxed them, and then, with every mass set to 25 u, melted the middle of the stack at 5000 K, held it at 3200 K for 4.5 ps, cooled it to 1400 K in 9 ps and then to 100 K, and relaxed it. r²SCAN at 500 eV (PAW, Γ point, dipole correction) then relaxed it for up to 12 steps, towards 0.12 eV/Å. Atoms tagged 0 stayed where the potentials put them, and those tagged 2 moved as one body. The undoped stacks' and crystalline oxides' values were calculated beforehand in the DFT code, with the same PAW files. A threshold shift is the vacuum step of a blank, which is the same stack with a layer of HfO₂, less this stack's.", "check_against_measurements": "This method missed its check: for six elements, differences between mean shifts were 0.32 V off, where 0.25 was allowed and predicting no change gives 0.44. That supports a large change's direction, and not its size. The other quantities are unchecked. No measured shift was compared for Mo. Measured with Ti alone, in other stacks: about +0.25 V for 1 nm of its oxide (Maeng et al., Applied Physics Letters 96, 082905, 2010).", "limits": "There is no silicon channel, gate metal or fixed charge, and the layer was put at the interface by hand. The potentials have no explicit long-range electrostatics. PET-MAD's energies favour large dipoles more than r²SCAN's do, so it probably exaggerates differences between layers. The slab's free faces can set its gap. The melt's height is fixed by an assumed volume for each oxide, which the added thickness mostly repeats.", "note": "This is one small glass. Its step scatters from glass to glass by 0.6 to 1.2 V, depending on the layer, so only the mean of many is a prediction. A state's shares are as the DFT code divides it among the atoms, and another division would give other shares.", "zero_of_the_shifts": "The blank only adds HfO₂ to HfO₂, which should shift nothing, yet its vacuum step lies 0.26 ± 0.05 V from that of the stack with no layer, for an unknown cause. So the zero of these shifts is unsure by about that much, and those from the blank were mostly more negative than the measured ones.", "threshold_shift_of_all_cells_V": {"mean": -0.298, "standard_error": 0.073, "cells": 119, "mean_from_the_stack_with_no_layer": -0.015}, "r2SCAN": {"vacuum_step_hafnia_less_silica_eV": -0.98, "slab_gap_eV": 2.409, "highest_filled_state_shares": {"O": 0.96, "Si": 0.0, "Hf": 0.04, "Mo": 0.0, "Ti": 0.0}, "lowest_empty_state_shares": {"O": 0.38, "Si": 0.0, "Hf": 0.02, "Mo": 0.57, "Ti": 0.03}, "threshold_shift_V": 0.029, "largest_force_left_eV_per_angstrom": 0.091, "dopants": {"Mo": {"effective_coordination_number": 4.28, "oxygen_bond_angstrom": 1.806, "share_of_its_oxygens_on_Si": 0.08, "share_of_its_oxygens_on_Hf": 0.54}, "Ti": {"effective_coordination_number": 3.96, "oxygen_bond_angstrom": 1.853, "share_of_its_oxygens_on_Si": 0.2, "share_of_its_oxygens_on_Hf": 0.2}}, "Si_O_Si_bridges": 46, "oxygens_on_one_Si": 4, "O_O_bonds": 0}, "structure_from_the_learned_potentials": {"cell_angstrom": [10.5, 10.5, 30.0], "elements": "O O O O Si O O Si O O O Si O O Si O O Si O O O O O O O O O O Si O Si O Si O O Si O Si O O O O Si O Si O O Si O O Si Si Si O O Si O O O O O Si Si O Si Si O Si Si Si O O O O O O O O O O Hf Hf Hf Hf Hf O Hf O O Hf Hf O O O O O O O O Hf O O O Hf Hf O Hf O O Hf Hf O Hf O O Hf O O O O O O Hf O O Hf Hf Hf O O Hf Hf Hf O Hf O O O O O O O O O O Mo O O Mo O O O Mo O O O O O Ti O O Mo O Mo O Ti Mo O O O O O O O", "tags": "010000101011000010001100101101100111011101101010101010001111111000110110212121212221211122121222221122121221111222212111122112112111222211111221111111111111111111111111111111", "positions_angstrom": [[1.927, 1.31, 7.484], [0.061, 7.682, 13.085], [3.949, 4.829, 5.713], [0.362, 1.265, 5.363], [1.901, 1.433, 5.851], [4.692, 8.739, 5.229], [7.037, 4.306, 12.931], [2.369, 4.428, 5.843], [1.202, 1.834, 12.422], [0.579, 6.617, 7.287], [1.333, 6.444, 11.1], [6.06, 4.826, 11.704], [9.398, 4.539, 7.064], [5.057, 4.369, 7.914], [8.849, 8.543, 5.908], [2.846, 0.21, 5.337], [1.663, 8.945, 11.475], [0.757, 1.27, 8.6], [10.086, 7.746, 5.187], [2.122, 8.178, 5.708], [8.108, 9.807, 9.587], [9.233, 6.069, 11.556], [7.41, 8.107, 5.276], [7.438, 3.297, 8.289], [5.205, 2.539, 9.67], [5.612, 6.641, 6.522], [4.909, 7.84, 9.316], [5.699, 8.949, 11.467], [5.364, 5.053, 6.483], [0.51, 4.079, 11.649], [4.32, 2.559, 11.027], [6.166, 9.104, 7.347], [8.04, 3.655, 6.812], [2.798, 2.853, 10.634], [10.41, 5.122, 9.35], [8.61, 8.349, 9.07], [9.86, 1.13, 7.796], [0.476, 9.509, 10.514], [4.593, 1.094, 11.684], [0.502, 2.396, 9.707], [2.357, 2.89, 5.289], [9.911, 10.459, 11.341], [9.049, 7.302, 12.629], [6.804, 4.389, 6.002], [1.261, 2.733, 11.092], [1.598, 4.3, 7.298], [8.29, 8.621, 12.052], [5.981, 8.136, 6.039], [7.143, 0.547, 11.538], [1.528, 5.65, 5.088], [5.641, 0.023, 11.044], [9.491, 1.085, 6.209], [6.073, 3.708, 9.005], [8.904, 10.156, 5.757], [3.611, 9.394, 7.535], [0.962, 7.053, 5.769], [4.794, 3.842, 11.909], [10.094, 8.276, 9.826], [7.426, 7.403, 9.724], [1.16, 10.408, 9.388], [6.66, 4.588, 10.23], [8.357, 10.024, 11.2], [5.982, 7.619, 10.537], [8.875, 8.168, 7.483], [4.966, 9.235, 8.426], [0.256, 5.11, 7.802], [5.743, 6.418, 11.629], [0.083, 5.459, 10.899], [3.306, 9.262, 5.935], [1.471, 7.549, 12.277], [5.268, 10.443, 9.448], [8.444, 2.309, 5.989], [2.503, 6.6, 24.85], [9.498, 2.96, 13.803], [2.499, 1.351, 24.853], [7.35, 5.391, 19.176], [6.0, 9.04, 24.908], [6.773, 3.077, 20.529], [4.248, 1.39, 22.898], [5.981, 0.368, 21.198], [9.501, 5.229, 23.378], [4.251, 2.643, 24.483], [0.752, 7.892, 24.48], [6.122, 9.508, 19.298], [7.75, 7.893, 24.48], [2.81, 7.957, 17.82], [1.161, 1.433, 17.175], [9.617, 2.59, 20.391], [7.75, 1.393, 22.898], [0.751, 2.642, 24.481], [2.355, 9.448, 19.179], [2.501, 9.041, 24.912], [7.268, 2.924, 17.85], [0.752, 4.114, 23.092], [0.747, 1.392, 22.896], [2.501, 3.792, 24.91], [9.499, 6.597, 24.85], [7.748, 6.642, 22.896], [2.643, 4.05, 13.628], [4.146, 1.387, 20.756], [5.999, 6.599, 24.85], [9.501, 3.788, 24.904], [4.238, 10.337, 19.338], [2.503, 10.479, 23.384], [0.859, 6.597, 20.637], [6.0, 1.35, 24.853], [6.0, 5.229, 23.379], [2.51, 10.379, 17.154], [5.667, 8.094, 17.96], [7.99, 1.517, 20.806], [2.637, 4.146, 19.411], [7.75, 9.366, 23.092], [6.001, 10.479, 23.383], [9.501, 9.037, 24.904], [6.001, 3.791, 24.907], [7.57, 6.644, 20.755], [4.248, 6.64, 22.893], [5.197, 10.428, 14.256], [0.932, 0.445, 19.067], [2.503, 0.156, 21.201], [3.881, 5.882, 19.129], [4.25, 4.114, 23.093], [4.25, 7.891, 24.48], [0.613, 4.804, 14.789], [2.354, 2.66, 20.762], [7.751, 2.643, 24.481], [7.828, 1.148, 17.111], [4.448, 6.674, 17.285], [4.251, 9.364, 23.094], [2.57, 5.436, 21.298], [0.647, 1.452, 20.795], [4.225, 6.807, 20.858], [9.502, 10.479, 23.381], [0.754, 9.365, 23.094], [2.501, 5.228, 23.38], [7.75, 4.115, 23.091], [9.691, 1.543, 16.924], [1.962, 2.984, 17.962], [4.548, 3.029, 19.505], [9.532, 0.182, 21.323], [0.294, 8.156, 19.289], [9.501, 1.347, 24.853], [0.75, 6.64, 22.896], [9.456, 5.992, 21.176], [2.564, 7.976, 20.609], [2.208, 5.539, 14.569], [7.051, 8.625, 15.238], [1.411, 1.976, 15.222], [1.943, 8.791, 16.074], [8.9, 6.972, 17.062], [4.069, 8.313, 15.708], [3.303, 5.419, 15.93], [7.934, 3.499, 14.35], [5.968, 6.317, 15.823], [1.024, 5.3, 19.248], [8.14, 8.231, 19.475], [0.276, 9.08, 16.873], [1.481, 7.128, 15.583], [7.584, 6.778, 15.549], [5.905, 5.56, 21.3], [5.867, 8.06, 20.7], [5.501, 9.459, 15.587], [1.976, 9.607, 14.592], [9.383, 8.362, 18.036], [7.474, 0.58, 19.081], [1.022, 2.96, 13.884], [6.3, 3.935, 18.92], [8.2, 6.71, 13.843], [2.584, 6.898, 13.275], [5.291, 4.691, 17.657], [8.155, 4.7, 15.563], [8.415, 9.632, 17.306], [7.266, 2.093, 15.188], [5.933, 0.117, 16.929]]}, "structure_after_r2SCAN": {"cell_angstrom": [10.5, 10.5, 30.0], "elements": "O O O O Si O O Si O O O Si O O Si O O Si O O O O O O O O O O Si O Si O Si O O Si O Si O O O O Si O Si O O Si O O Si Si Si O O Si O O O O O Si Si O Si Si O Si Si Si O O O O O O O O O O Hf Hf Hf Hf Hf O Hf O O Hf Hf O O O O O O O O Hf O O O Hf Hf O Hf O O Hf Hf O Hf O O Hf O O O O O O Hf O O Hf Hf Hf O O Hf Hf Hf O Hf O O O O O O O O O O Mo O O Mo O O O Mo O O O O O Ti O O Mo O Mo O Ti Mo O O O O O O O", "tags": "010000101011000010001100101101100111011101101010101010001111111000110110212121212221211122121222221122121221111222212111122112112111222211111221111111111111111111111111111111", "positions_angstrom": [[1.927, 1.31, 7.484], [0.022, 7.812, 13.119], [3.949, 4.829, 5.713], [0.362, 1.265, 5.363], [1.901, 1.433, 5.851], [4.692, 8.739, 5.229], [7.052, 4.494, 12.982], [2.369, 4.428, 5.843], [1.204, 2.037, 12.563], [0.579, 6.617, 7.287], [1.309, 6.523, 11.186], [6.065, 4.876, 11.721], [9.398, 4.539, 7.064], [5.057, 4.369, 7.914], [8.849, 8.543, 5.908], [2.846, 0.21, 5.337], [1.624, 9.043, 11.483], [0.757, 1.27, 8.6], [10.086, 7.746, 5.187], [2.122, 8.178, 5.708], [8.099, 9.856, 9.531], [9.215, 6.175, 11.615], [7.41, 8.107, 5.276], [7.438, 3.297, 8.289], [5.19, 2.572, 9.696], [5.612, 6.641, 6.522], [4.896, 7.857, 9.324], [5.689, 9.0, 11.461], [5.364, 5.053, 6.483], [0.464, 4.164, 11.634], [4.315, 2.596, 11.061], [6.166, 9.104, 7.347], [8.04, 3.655, 6.812], [2.793, 2.944, 10.714], [10.414, 5.205, 9.357], [8.596, 8.382, 9.064], [9.86, 1.13, 7.796], [0.45, 9.558, 10.492], [4.553, 1.106, 11.672], [0.547, 2.376, 9.75], [2.357, 2.89, 5.289], [9.898, 10.565, 11.266], [9.007, 7.438, 12.664], [6.804, 4.389, 6.002], [1.248, 2.807, 11.152], [1.598, 4.3, 7.298], [8.286, 8.737, 12.008], [5.981, 8.136, 6.039], [7.117, 0.626, 11.466], [1.528, 5.65, 5.088], [5.62, 0.068, 11.018], [9.491, 1.085, 6.209], [6.076, 3.72, 9.016], [8.904, 10.156, 5.757], [3.611, 9.394, 7.535], [0.962, 7.053, 5.769], [4.844, 3.843, 11.962], [10.07, 8.313, 9.833], [7.413, 7.448, 9.729], [1.16, 10.388, 9.337], [6.658, 4.605, 10.245], [8.345, 10.12, 11.137], [5.97, 7.663, 10.544], [8.875, 8.168, 7.483], [4.966, 9.235, 8.426], [0.256, 5.11, 7.802], [5.721, 6.459, 11.618], [0.052, 5.561, 10.916], [3.306, 9.262, 5.935], [1.433, 7.676, 12.318], [5.253, 10.465, 9.424], [8.444, 2.309, 5.989], [2.293, 7.183, 25.036], [9.512, 3.288, 13.935], [2.289, 1.934, 25.039], [7.168, 5.931, 19.355], [5.79, 9.623, 25.095], [6.633, 3.634, 20.726], [4.038, 1.973, 23.085], [5.774, 0.932, 21.364], [9.291, 5.812, 23.565], [4.041, 3.226, 24.669], [0.542, 8.475, 24.667], [5.917, 10.049, 19.4], [7.54, 8.476, 24.666], [2.683, 8.432, 17.959], [1.056, 1.968, 17.332], [9.427, 3.091, 20.53], [7.54, 1.976, 23.084], [0.541, 3.225, 24.668], [2.168, 9.943, 19.304], [2.291, 9.624, 25.098], [7.096, 3.423, 18.037], [0.542, 4.697, 23.279], [0.537, 1.974, 23.083], [2.291, 4.375, 25.096], [9.29, 7.18, 25.037], [7.538, 7.225, 23.082], [2.639, 4.38, 13.746], [3.937, 1.908, 20.938], [5.789, 7.182, 25.037], [9.291, 4.371, 25.09], [4.035, 10.864, 19.485], [2.293, 11.062, 23.57], [0.667, 7.125, 20.805], [5.79, 1.933, 25.039], [5.791, 5.812, 23.566], [2.297, 10.818, 17.266], [5.546, 8.595, 18.056], [7.801, 2.034, 20.986], [2.471, 4.684, 19.575], [7.54, 9.949, 23.279], [5.791, 11.062, 23.569], [9.291, 9.62, 25.09], [5.791, 4.374, 25.094], [7.374, 7.196, 20.924], [4.039, 7.223, 23.08], [5.19, 10.814, 14.459], [0.791, 0.983, 19.207], [2.299, 0.699, 21.389], [3.73, 6.414, 19.303], [4.04, 4.696, 23.28], [4.04, 8.474, 24.667], [0.603, 5.125, 14.902], [2.141, 3.197, 20.904], [7.541, 3.226, 24.668], [7.733, 1.674, 17.305], [4.333, 7.139, 17.442], [4.041, 9.947, 23.28], [2.382, 5.989, 21.474], [0.456, 1.964, 20.965], [4.032, 7.344, 21.041], [9.292, 11.062, 23.567], [0.545, 9.948, 23.28], [2.291, 5.811, 23.567], [7.54, 4.698, 23.278], [9.588, 2.108, 17.101], [1.884, 3.52, 18.084], [4.39, 3.566, 19.734], [9.339, 0.714, 21.504], [0.125, 8.677, 19.439], [9.291, 1.93, 25.04], [0.54, 7.223, 23.082], [9.257, 6.561, 21.348], [2.379, 8.512, 20.751], [2.191, 5.873, 14.707], [7.027, 9.009, 15.409], [1.385, 2.36, 15.353], [1.83, 9.192, 16.188], [8.707, 7.422, 17.211], [4.0, 8.749, 15.859], [3.283, 5.802, 16.072], [7.943, 3.823, 14.47], [5.91, 6.72, 15.978], [0.849, 5.831, 19.421], [7.982, 8.72, 19.597], [0.146, 9.378, 16.949], [1.479, 7.499, 15.672], [7.515, 7.145, 15.646], [5.71, 6.12, 21.481], [5.66, 8.607, 20.802], [5.476, 9.843, 15.79], [1.881, 9.994, 14.704], [9.224, 8.824, 18.167], [7.324, 1.065, 19.26], [1.045, 3.28, 13.961], [6.142, 4.452, 19.124], [8.11, 6.987, 13.9], [2.571, 7.162, 13.35], [5.131, 5.183, 17.846], [8.116, 5.06, 15.653], [8.376, 10.176, 17.464], [7.238, 2.444, 15.322], [5.864, 0.554, 17.113]]}, "run_times": ["melt and quench of 2 cells with the learned potential PET-MAD, 64 runs (174 atoms): 2,381 to 6,620 s each on 4 vCPUs (AMD EPYC, Intel Xeon).", "r²SCAN relaxation, 127 runs (174 atoms): 99 to 1,526 s each on 16 vCPUs (AMD EPYC, Intel Xeon).", "HSE06 single point, 4 runs (174 atoms): 614 to 946 s each on 16 vCPUs (AMD EPYC, Intel Xeon)."]}